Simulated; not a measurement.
{"material": "YCu₂ on InAlAs₂(001)", "family": "metallic compounds on III–V and II–VI semiconductors", "design": {"semiconductor": "InAlAs2", "face": "(001)", "contact": "YCu2"}, "name": "YCu₂ on InAlAs₂(001)", "semiconductor": "InAlAs2", "semiconductor_face": "(001)", "contact": "YCu2", "contact_structure": "relaxed from COD 2310298", "contact_space_group": "Imma", "spin": "none, so any magnetic order is left out", "terminating_element": null, "segregated_element": null, "method": "Periodic cells of alternating semiconductor and contact, each with two interfaces and its own orientation of the contact, which takes the strain. The learned potential PET-MAD chose each cell's endings and arrangement. Our DFT code then relaxed all but the semiconductor's middle in r²SCAN (PAW, 480 eV). A barrier joins r²SCAN's Fermi level to the bulk's HSE06 band edges through the electrostatic potential in that middle, with spin–orbit coupling in the valence edge. It and the interface energy are means of the cell's two interfaces. The interface energy is against the bulk semiconductor and the strained contact, whose strain energy is the learned potential's, at the chemical potentials given, which are in the middle of any range that is left free, and against the pure element for any added atoms. That with no reservoir has each cell at the potentials that favour it least, of those that the two crystals allow with the difference between the two mixed elements held as given. A relaxation has settled once its forces are under 0.12 eV/Å and the next step promises under 0.03 eV, or once they are under 0.35 eV/Å and two steps have gained under 0.03 eV.", "check_against_measurements": {"summary": "This method failed its comparison with measurements on such contacts. Against 47 published barriers of cleanly laid contacts on III–V crystals, nearly all pure metals and two on an antimony-covered face, it was 0.30 eV off (root mean square), and 0.19 eV too low on average. The difference between two contacts on one crystal was 0.22 eV off, which is worse than the 0.17 eV of predicting none, though the difference between two semiconductors under one metal did beat that. These compounds, the ordered alloys and interface energies are unchecked. So these values are this method's, and aren't known to be a real contact's.", "properties": {}}, "notes": ["arsenic's chemical potential is against its layers as r²SCAN relaxed them, which lie much further apart than in grey arsenic", "every interface is clean and at 0 K; the search lets the outer 3 to 4 Å of each crystal mix, which for a reactive metal can take up most or all of the contact, as that may be only 11 Å thick", "the search is short and can miss the lowest arrangement, and the barriers have no image lowering or band bending", "the k-mesh is shifted to leave out the zone's centre, so states at a band's very edge aren't sampled; a negative barrier means that the Fermi level lies in the band, and its size is rough", "VASP supplied the band edges' small steps from the k-mesh to the true extrema, and the spin–orbit shift", "the two mixed elements' chemical potentials differ as the energies of formation of InAs and AlAs do, or as nearly as the contact allows", "InAlAs₂ is an ordered crystal, which stands for the alloy with equal parts"], "caution": "Some of these results are doubtful; see the notes after them.", "electron_barrier_eV": 0.18, "hole_barrier_eV": 1.18, "hse06_band_gap_eV": 1.36, "interface_energy_J_per_m2": -0.73, "interface_energy_with_no_reservoir_J_per_m2": -0.3, "values_are": "means over the cells", "cells_without_a_result": 0, "barrier_standard_error_eV": 0.2, "barrier_standard_error_is": "from the difference between a cell's two interfaces", "chemical_potentials_against_the_elements_eV": {"In": -0.37, "Al": -0.85, "As": -0.37, "Y": -0.39, "Cu": -0.19}, "cells": [{"contact_face": "(011)", "contact_strains_percent": [3.2, -5.6], "area_angstrom2": 103.6, "formula": "Al23As53Cu49In24Y33", "electron_barrier_eV": 0.18, "hole_barrier_eV": 1.18, "interface_energy_J_per_m2": -0.73, "rough_electron_barriers_at_the_semiconductors_upper_and_lower_faces_from_the_field_in_its_middle_eV": [-0.02, 0.37], "k_mesh": [4, 2, 1], "largest_force_eV_per_angstrom": 0.093, "relaxation_settled": true, "thickest_mixed_layer_angstrom": 3.5, "contact_atoms": 82, "contact_atoms_over_3.6_angstrom_from_the_semiconductors": 45, "structure_from_the_learned_potential": {"lattice_angstrom": [[8.311, 0.0, 0.0], [0.0, 12.467, 0.0], [1.798, -0.708, 38.884]], "species": ["Cu", "Cu", "Cu", "Cu", "Cu", "Cu", "Cu", "Cu", "Cu", "Y", "Y", "Cu", "Y", "Y", "Y", "Cu", "As", "Y", "As", "Y", "As", "Cu", "Y", "Cu", "Y", "As", "Cu", "As", "As", "Y", "Y", "In", "In", "In", "Y", "In", "In", "As", "In", "As", "As", "As", "As", "As", "Al", "Al", "Al", "Al", "Al", "Al", "As", "As", "As", "As", "As", "As", "In", "In", "In", "In", "In", "In", "As", "As", "As", "As", "As", "As", "Al", "Al", "Al", "Al", "Al", "Al", "As", "As", "As", "As", "As", "As", "In", "In", "In", "In", "In", "In", "As", "As", "As", "As", "As", "As", "Al", "Al", "Al", "Al", "Al", "Al", "As", "As", "As", "As", "As", "As", "In", "In", "In", "In", "In", "In", "As", "As", "As", "As", "As", "As", "Al", "Al", "Al", "Al", "Cu", "Al", "Y", "Y", "Y", "Y", "Y", "As", "As", "As", "As", "Y", "As", "Cu", "Cu", "Cu", "Cu", "Y", "Y", "Cu", "Y", "Y", "Y", "Cu", "Cu", "Cu", "Cu", "Cu", "Cu", "Cu", "Cu", "Cu", "Cu", "Cu", "Cu", "Cu", "Cu", "Cu", "Cu", "Cu", "Cu", "Cu", "Y", "Y", "Y", "Y", "Y", "Y", "Y", "Y", "Y", "Y", "Cu", "Cu", "Cu", "Cu", "Cu", "Cu", "Cu", "Cu", "Cu", "Cu"], "cartesian_positions_angstrom": [[2.148, 6.616, -16.529], [3.918, 11.947, -16.528], [7.154, 9.288, -16.553], [5.367, 4.219, -16.332], [0.392, 1.722, -16.314], [1.239, 8.769, -16.41], [4.426, 6.328, -15.74], [6.141, 11.252, -15.729], [7.634, 3.794, -15.626], [2.385, 3.818, -15.513], [5.658, 1.51, -15.473], [2.613, 1.111, -15.451], [7.453, 6.68, -15.534], [4.037, 9.375, -15.227], [0.709, 11.394, -15.248], [6.698, 9.479, -13.962], [0.802, 8.76, -14.028], [2.526, 6.542, -13.67], [5.396, 7.287, -13.601], [0.233, 1.994, -13.366], [0.163, 4.845, -13.459], [6.708, 11.984, -13.454], [5.521, 4.454, -13.118], [2.349, 10.061, -12.72], [3.329, 0.547, -12.589], [5.913, 1.727, -12.514], [2.44, 3.849, -12.544], [4.822, 10.603, -12.557], [0.631, 11.917, -12.19], [7.965, 7.203, -11.854], [4.286, 8.173, -11.095], [2.254, 5.648, -10.482], [1.795, 2.593, -10.363], [1.912, 10.046, -10.213], [6.383, 12.184, -10.474], [6.067, 5.537, -10.092], [5.393, 2.876, -9.337], [3.757, 0.814, -9.624], [6.755, 9.078, -9.739], [0.084, 6.229, -8.801], [4.374, 10.18, -8.757], [8.014, 2.011, -8.757], [8.444, 10.497, -8.38], [4.04, 6.396, -8.593], [-0.067, 0.144, -7.144], [8.3, 4.144, -7.358], [8.415, 8.243, -7.202], [4.033, -0.23, -7.406], [4.192, 4.315, -7.289], [4.236, 8.343, -7.174], [6.092, 0.014, -5.957], [6.266, 4.181, -5.914], [6.322, 8.292, -5.886], [2.062, 0.002, -5.922], [2.078, 4.123, -5.978], [2.151, 8.311, -5.872], [6.233, 10.389, -4.298], [6.233, 2.078, -4.298], [6.233, 6.233, -4.298], [2.078, 10.389, -4.298], [2.078, 2.078, -4.298], [2.078, 6.233, -4.298], [0.0, 10.389, -2.695], [0.0, 2.078, -2.695], [0.0, 6.233, -2.695], [4.156, 10.389, -2.695], [4.156, 2.078, -2.695], [4.156, 6.233, -2.695], [0.0, 0.0, -1.348], [8.311, 4.156, -1.348], [8.311, 8.311, -1.348], [4.156, 0.0, -1.348], [4.156, 4.156, -1.348], [4.156, 8.311, -1.348], [6.233, 0.0, 0.0], [6.233, 4.156, 0.0], [6.233, 8.311, 0.0], [2.078, 0.0, 0.0], [2.078, 4.156, 0.0], [2.078, 8.311, 0.0], [6.233, 10.389, 1.603], [6.233, 2.078, 1.603], [6.233, 6.233, 1.603], [2.078, 10.389, 1.603], [2.078, 2.078, 1.603], [2.078, 6.233, 1.603], [0.0, 10.389, 3.206], [0.0, 2.078, 3.206], [0.0, 6.233, 3.206], [4.156, 10.389, 3.206], [4.156, 2.078, 3.206], [4.156, 6.233, 3.206], [0.0, 0.0, 4.554], [8.311, 4.156, 4.554], [8.311, 8.311, 4.554], [4.156, 0.0, 4.554], [4.156, 4.156, 4.554], [4.156, 8.311, 4.554], [6.218, -0.05, 5.919], [6.23, 4.169, 5.919], [6.212, 8.358, 5.921], [2.09, -0.087, 5.965], [2.097, 4.126, 5.917], [2.085, 8.384, 5.939], [2.179, 6.256, 7.404], [6.283, 2.055, 7.43], [2.247, 2.028, 7.464], [6.244, 6.274, 7.465], [6.075, 10.388, 7.59], [2.141, 10.363, 7.692], [0.105, 6.219, 9.071], [8.201, 10.344, 9.159], [0.113, 2.089, 9.085], [4.165, 6.31, 9.201], [4.298, 1.931, 9.233], [4.147, 10.399, 9.512], [4.975, 4.171, 10.164], [7.559, 0.044, 10.2], [7.639, 4.175, 10.214], [7.548, 8.197, 10.257], [5.107, 12.41, 10.594], [4.84, 8.257, 10.775], [2.349, 2.143, 11.354], [2.27, 6.224, 11.558], [6.315, 2.073, 12.191], [6.789, 10.453, 12.259], [2.708, 10.275, 12.208], [0.654, 12.456, 12.34], [0.5, 8.303, 12.384], [0.261, 4.214, 12.504], [4.259, 4.288, 12.546], [6.538, 6.305, 12.821], [4.294, 0.09, 13.007], [4.609, 8.397, 13.218], [0.744, 2.167, 13.638], [3.534, 2.479, 13.972], [7.453, 0.28, 14.209], [2.107, 0.342, 15.204], [3.766, 5.424, 15.244], [5.24, 1.052, 15.115], [0.47, 8.066, 15.227], [5.19, 10.715, 15.27], [7.114, 3.182, 15.47], [3.363, 8.305, 15.243], [8.223, 10.807, 15.561], [1.742, 3.193, 15.615], [6.68, 5.846, 15.684], [5.804, 7.994, 15.382], [0.675, 5.318, 16.356], [2.247, 10.182, 16.224], [3.988, 2.641, 16.404], [7.13, 0.294, 16.535], [7.005, 9.424, 17.205], [0.466, 1.942, 17.426], [2.27, 7.03, 17.168], [3.833, 11.997, 17.369], [5.407, 4.45, 17.424], [4.27, 6.334, 18.409], [6.036, 11.368, 18.321], [7.711, 3.993, 18.308], [0.974, 8.883, 18.144], [2.691, 1.414, 18.3], [7.148, 6.781, 18.261], [0.794, 11.648, 18.334], [2.39, 4.161, 18.303], [4.081, 9.149, 18.199], [5.715, 1.732, 18.432], [7.188, 9.594, 20.369], [0.505, 2.144, 20.46], [1.947, 7.014, 20.129], [3.762, 12.14, 20.443], [5.5, 4.609, 20.456], [1.969, 9.784, 20.511], [3.491, 2.42, 20.479], [4.998, 7.421, 20.584], [6.916, 12.376, 20.441], [0.072, 4.908, 20.582], [7.318, 6.946, 21.343], [0.829, 11.788, 21.36], [2.357, 4.35, 21.35], [4.326, 9.595, 21.243], [5.701, 1.763, 21.399]]}, "structure_relaxed_in_r2scan": {"lattice_angstrom": [[8.311, 0.0, 0.0], [0.0, 12.467, 0.0], [1.749, -0.728, 38.922]], "species": ["Cu", "Cu", "Cu", "Cu", "Cu", "Cu", "Cu", "Cu", "Cu", "Y", "Y", "Cu", "Y", "Y", "Y", "Cu", "As", "Y", "As", "Y", "As", "Cu", "Y", "Cu", "Y", "As", "Cu", "As", "As", "Y", "Y", "In", "In", "In", "Y", "In", "In", "As", "In", "As", "As", "As", "As", "As", "Al", "Al", "Al", "Al", "Al", "Al", "As", "As", "As", "As", "As", "As", "In", "In", "In", "In", "In", "In", "As", "As", "As", "As", "As", "As", "Al", "Al", "Al", "Al", "Al", "Al", "As", "As", "As", "As", "As", "As", "In", "In", "In", "In", "In", "In", "As", "As", "As", "As", "As", "As", "Al", "Al", "Al", "Al", "Al", "Al", "As", "As", "As", "As", "As", "As", "In", "In", "In", "In", "In", "In", "As", "As", "As", "As", "As", "As", "Al", "Al", "Al", "Al", "Cu", "Al", "Y", "Y", "Y", "Y", "Y", "As", "As", "As", "As", "Y", "As", "Cu", "Cu", "Cu", "Cu", "Y", "Y", "Cu", "Y", "Y", "Y", "Cu", "Cu", "Cu", "Cu", "Cu", "Cu", "Cu", "Cu", "Cu", "Cu", "Cu", "Cu", "Cu", "Cu", "Cu", "Cu", "Cu", "Cu", "Cu", "Y", "Y", "Y", "Y", "Y", "Y", "Y", "Y", "Y", "Y", "Cu", "Cu", "Cu", "Cu", "Cu", "Cu", "Cu", "Cu", "Cu", "Cu"], "cartesian_positions_angstrom": [[2.206, 6.634, -16.534], [3.917, 11.934, -16.521], [7.175, 9.269, -16.586], [5.412, 4.23, -16.349], [0.392, 1.724, -16.313], [1.26, 8.774, -16.365], [4.466, 6.307, -15.712], [6.159, 11.239, -15.771], [7.645, 3.79, -15.582], [2.394, 3.823, -15.537], [5.668, 1.487, -15.495], [2.6, 1.109, -15.457], [7.472, 6.66, -15.523], [4.07, 9.388, -15.247], [0.712, 11.402, -15.249], [6.723, 9.438, -14.032], [0.847, 8.772, -14.006], [2.514, 6.532, -13.657], [5.393, 7.287, -13.591], [0.231, 1.971, -13.363], [0.173, 4.834, -13.397], [6.688, 11.948, -13.492], [5.502, 4.432, -13.072], [2.353, 10.103, -12.719], [3.314, 0.57, -12.576], [5.918, 1.692, -12.555], [2.492, 3.794, -12.593], [4.792, 10.586, -12.493], [0.621, 11.87, -12.193], [7.988, 7.237, -11.849], [4.253, 8.136, -11.069], [2.272, 5.603, -10.508], [1.803, 2.627, -10.389], [1.874, 9.974, -10.201], [6.38, 12.22, -10.51], [6.092, 5.552, -10.099], [5.319, 2.929, -9.353], [3.762, 0.814, -9.645], [6.71, 9.105, -9.744], [0.088, 6.217, -8.78], [4.335, 10.153, -8.7], [8.001, 2.041, -8.754], [8.414, 10.502, -8.361], [4.048, 6.338, -8.568], [-0.066, 0.179, -7.151], [8.265, 4.134, -7.346], [8.4, 8.23, -7.222], [4.047, -0.199, -7.436], [4.16, 4.241, -7.28], [4.222, 8.288, -7.174], [6.095, 0.017, -5.942], [6.238, 4.185, -5.882], [6.313, 8.292, -5.87], [2.074, 0.009, -5.916], [2.044, 4.134, -5.943], [2.134, 8.309, -5.863], [6.233, 10.389, -4.298], [6.233, 2.078, -4.298], [6.233, 6.233, -4.298], [2.078, 10.389, -4.298], [2.078, 2.078, -4.298], [2.078, 6.233, -4.298], [0.0, 10.389, -2.695], [0.0, 2.078, -2.695], [0.0, 6.233, -2.695], [4.156, 10.389, -2.695], [4.156, 2.078, -2.695], [4.156, 6.233, -2.695], [0.0, 0.0, -1.348], [8.311, 4.156, -1.348], [8.311, 8.311, -1.348], [4.156, 0.0, -1.348], [4.156, 4.156, -1.348], [4.156, 8.311, -1.348], [6.233, 0.0, 0.0], [6.233, 4.156, 0.0], [6.233, 8.311, 0.0], [2.078, 0.0, 0.0], [2.078, 4.156, 0.0], [2.078, 8.311, 0.0], [6.233, 10.389, 1.603], [6.233, 2.078, 1.603], [6.233, 6.233, 1.603], [2.078, 10.389, 1.603], [2.078, 2.078, 1.603], [2.078, 6.233, 1.603], [0.0, 10.389, 3.206], [0.0, 2.078, 3.206], [0.0, 6.233, 3.206], [4.156, 10.389, 3.206], [4.156, 2.078, 3.206], [4.156, 6.233, 3.206], [0.0, 0.0, 4.554], [8.311, 4.156, 4.554], [8.311, 8.311, 4.554], [4.156, 0.0, 4.554], [4.156, 4.156, 4.554], [4.156, 8.311, 4.554], [6.215, -0.052, 5.9], [6.222, 4.176, 5.894], [6.208, 8.365, 5.894], [2.091, -0.069, 5.936], [2.089, 4.128, 5.894], [2.085, 8.385, 5.914], [2.152, 6.256, 7.411], [6.263, 2.058, 7.422], [2.235, 2.037, 7.483], [6.209, 6.284, 7.455], [6.065, 10.386, 7.598], [2.17, 10.377, 7.702], [0.039, 6.247, 9.018], [8.208, 10.362, 9.119], [0.065, 2.089, 9.04], [4.14, 6.343, 9.175], [4.293, 1.966, 9.209], [4.172, 10.407, 9.515], [4.965, 4.21, 10.153], [7.543, 0.045, 10.184], [7.642, 4.193, 10.176], [7.567, 8.235, 10.254], [5.08, 12.45, 10.596], [4.878, 8.283, 10.775], [2.409, 2.143, 11.398], [2.439, 6.29, 11.705], [6.336, 2.067, 12.291], [6.849, 10.47, 12.383], [2.713, 10.275, 12.283], [0.652, 12.496, 12.29], [0.529, 8.304, 12.368], [0.329, 4.237, 12.432], [4.3, 4.253, 12.531], [6.544, 6.309, 12.804], [4.254, 0.116, 12.975], [4.591, 8.361, 13.193], [0.749, 2.209, 13.639], [3.544, 2.503, 14.001], [7.526, 0.297, 14.226], [2.117, 0.356, 15.238], [3.804, 5.399, 15.264], [5.286, 1.056, 15.061], [0.488, 8.056, 15.221], [5.144, 10.709, 15.255], [7.142, 3.193, 15.538], [3.342, 8.292, 15.19], [8.22, 10.785, 15.499], [1.776, 3.187, 15.627], [6.685, 5.872, 15.677], [5.792, 8.004, 15.419], [0.7, 5.322, 16.332], [2.242, 10.166, 16.213], [4.013, 2.585, 16.425], [7.145, 0.265, 16.525], [7.025, 9.433, 17.219], [0.479, 1.922, 17.451], [2.272, 7.027, 17.17], [3.838, 11.993, 17.383], [5.41, 4.428, 17.453], [4.315, 6.345, 18.354], [6.025, 11.351, 18.338], [7.705, 3.96, 18.347], [1.0, 8.865, 18.161], [2.691, 1.407, 18.312], [7.224, 6.765, 18.282], [0.778, 11.614, 18.338], [2.399, 4.158, 18.288], [4.089, 9.158, 18.196], [5.738, 1.689, 18.463], [7.164, 9.568, 20.387], [0.508, 2.148, 20.51], [2.038, 7.002, 20.164], [3.738, 12.132, 20.477], [5.509, 4.604, 20.477], [1.929, 9.757, 20.542], [3.498, 2.431, 20.469], [5.028, 7.412, 20.557], [6.896, 12.352, 20.491], [0.097, 4.922, 20.579], [7.302, 6.9, 21.372], [0.816, 11.768, 21.361], [2.356, 4.338, 21.376], [4.286, 9.548, 21.252], [5.681, 1.75, 21.42]]}}], "notes_on_the_results": {"notes": ["in cell 1 the two interfaces together are rich in the semiconductor's anions, as the search could choose among a face's endings and add atoms; a real contact with fewer to draw on could have another barrier", "at electron barriers under 0.08 eV the Fermi level is inside r²SCAN's own conduction band, whose electrons may hold the barrier up", "in its cell the two crystals have mixed, so the interface isn't abrupt: the barrier there is that of the mixed layer found, and not of the contact's own crystal and face, and the interface energy includes the heat of that reaction, as far as this thin cell and short search let it go", "the search could add or remove atoms at the chemical potentials given, as if from a reservoir, and the interface energy includes what that gained; had the two crystals been their only source, with pure elements left over or the alloy's proportions shifted, the same cells would give −0.30 J/m², or less if those elements reacted in turn", "along (001) this ordered alloy is a stack of pure planes, and the search tried only three of each face's four endings, so which parent compound's layer meets the contact, and a surplus of up to a plane, may come from that limit or from only a slight preference"]}, "run_times": ["structure search with the learned potential PET-MAD (182 atoms): 1,052 s on 16 vCPUs (AMD EPYC).", "r²SCAN relaxation in our DFT code (182 atoms): 106 s on 60 vCPUs (AMD EPYC).", "r²SCAN single point in our DFT code (182 atoms): 809 s on 60 vCPUs (Intel Xeon)."]}